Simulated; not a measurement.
{"property": "migration barrier of a dopant or an impurity", "host": "TiO2", "host_structure": "anatase", "guest": "Be", "defect": "interstitial Be", "charge": 2, "unpaired_electrons": 0, "choice_of_charge": "Only this charge was tried. It needn't be the stable one at a given Fermi level.", "definition": "The highest point of the lowest path that was found on which the guest can travel without end in at least one direction, counted from the defect's lowest form (a form is a relaxed local minimum), at a fixed charge and spin. As for diffusion in equilibrium, the path needn't pass through that form, though a guest that starts there has to get out of it first. The guest may take a host atom's site while that atom stays beside it (within 3.3 Å for the lowest form, unless the path has a lower one, and about 4.7 Å on the way, or 0.3 Å more in the larger cell). It leaves out the energy to form the defect, and any trapping at others.", "method": "Plane-wave PAW DFT in our DFT code, on the host's r²SCAN lattice, with the supercell fixed and all atoms free. Forms were relaxed from many starts and joined by climbing-image elastic bands, in r²SCAN at 420 eV, in 96 sites with one mean-value k-point. The search then went on from its low forms and hops in 216 sites with one mean-value k-point. In all it took 68 relaxations and 47 bands in r²SCAN. r²SCAN's barrier is from single points on the deciding structures, at 520 eV with 2×2×2 k-points. HSE06's adds to each of those the change from r²SCAN to HSE06 in the 96-site cell, where both relaxed the forms and the bands. HSE06 had no search of its own. The barrier has no spin polarisation. Single points at 420 eV, with the searches' k-points, then tested the lowest form and the highest saddle against r²SCAN's triplet and, if that lay under 2.5 eV above, against a start with opposite spins. Warnings about magnetism can come from those. A charged cell has a uniform background, and no correction, which would nearly cancel in a barrier. There is no zero-point, thermal, spin–orbit or added dispersion term.", "known_errors": "Against measured barriers of interstitials, r²SCAN missed 13 in covalent semiconductors, mostly silicon, by 0.11 eV on average (at worst 0.75 too low); 5 of H, Li and He in TiO₂, SnO₂ and In₂O₃ by 0.42 eV on average (at worst 1.15 too low); and 10 loosely measured ones, most in nitrides, by 0.43 eV on average (at worst 1.15 too low). HSE06 did about as well. None was of a halogen or in HfO₂, ZrO₂ or Al₂O₃, and a measured barrier can include trapping or be along a harder direction. The search can miss a lower form or path. A second one, with other random starts and twice the effort, moved 3 of 97 barriers by over 0.1 eV. VASP, on the same structures, came within 0.02 eV of 18 r²SCAN barriers of closed-shell defects in hosts with a gap, on average, and 0.11 at worst.", "migration_barrier_eV": {"r2SCAN": 1.24, "HSE06": 1.23}, "r2SCAN_barrier_is_for_travel": "in all three dimensions", "directions": {"about": "These are r²SCAN's as relaxed, and those by extent count from form A. Directions and planes are in the conventional cell, and stand for their equivalents, which together may span more dimensions than one path does. All but the lowest had a lighter search, and so are upper bounds.", "r2SCAN_barriers_by_extent_of_travel_eV": {"in all three dimensions": 1.25}}, "path": {"about": "Structures and energies here are r²SCAN's as relaxed, before the final single points, and energies count from form A. A letter stands for all of a form's copies by symmetry, and a hop may be taken either way. Up to five of the lowest forms are listed, with those on the path. Other atoms than those named may lie well off their sites.", "forms": {"A": {"r2SCAN_energy_eV": 0.0, "is": "Be between the sites. Nearest to the guest are 4 O at 1.67 Å."}, "B": {"r2SCAN_energy_eV": 0.4, "is": "Be between the sites. Nearest to the guest are 4 O at 1.66 to 1.72 Å."}, "C": {"r2SCAN_energy_eV": 0.51, "is": "Be between the sites. Nearest to the guest are 4 O at 1.65 to 1.80 Å."}, "D": {"r2SCAN_energy_eV": 1.25, "is": "Be between the sites. Nearest to the guest are 4 O at 1.62 to 1.75 Å."}}, "hops": [{"hop": 1, "between": ["A", "C"], "largest_moves": "Be by 2.3 Å", "r2SCAN_energies_along_it_eV": [0.0, 0.25, 0.52, 0.53, 1.02, 1.25, 1.19, 0.79, 0.51], "is_the_highest": true}, {"hop": 2, "between": ["A", "C"], "largest_moves": "Be by 0.7 Å", "r2SCAN_energies_along_it_eV": [0.0, 0.16, 0.36, 0.51, 0.51]}], "a_sequence_of_hops_that_repeats": [1, 2], "at_the_highest_saddle": "Nearest to the guest are 4 O at 1.62 to 1.80 Å."}, "r2SCAN_as_relaxed_by_sites_in_the_supercell_eV": {"96": 1.22, "216": 1.25, "96, for the larger cell's form and saddle": 1.23}, "structures": {"about": "The cells are the host's r²SCAN ones. The atoms are those within 4.5 Å of the guest, in Å from it, as r²SCAN relaxed them. The saddle needn't lie beside the lowest form.", "space_group": "I4_1/amd (141)", "conventional_cell_ang": [[3.778, 0.0, 0.0], [0.0, 3.778, 0.0], [0.0, 0.0, 9.583]], "supercell_ang": [[0.0, 11.334, -9.583], [-11.334, 0.0, -9.583], [-11.334, 0.0, 9.583]], "lowest_form": ["Be 0.00 0.00 0.00", "O 0.00 -1.61 -0.43", "O -1.61 0.00 0.43", "O 1.61 0.00 0.43", "O 0.00 1.61 -0.43", "Ti 1.96 -1.96 0.00", "Ti -1.96 -1.96 0.00", "Ti -1.96 1.96 0.00", "Ti 1.96 1.96 0.00", "O 0.00 0.00 -2.82", "O 0.00 0.00 2.82", "Ti 0.00 -1.92 -2.46", "Ti -1.92 0.00 2.46", "Ti 0.00 1.92 -2.46", "Ti 1.92 0.00 2.46", "O 1.88 -1.95 -1.98", "O -1.88 -1.95 -1.98", "O 1.95 -1.88 1.98", "O -1.88 1.95 -1.98", "O -1.95 -1.88 1.98", "O 1.88 1.95 -1.98", "O 1.95 1.88 1.98", "O -1.95 1.88 1.98", "O -1.81 -3.77 0.39", "O 1.81 -3.77 0.39", "O -3.77 -1.81 -0.39", "O 3.77 -1.81 -0.39", "O 3.77 1.81 -0.39", "O 1.81 3.77 0.39", "O -3.77 1.82 -0.39", "O -1.81 3.77 0.39"], "highest_saddle": ["Be 0.00 0.00 0.00", "O 0.41 -0.86 -1.31", "O 0.41 0.77 1.37", "O -1.30 0.88 -0.68", "O -1.32 -0.97 0.75", "Ti -1.69 1.01 1.33", "Ti -1.69 -1.12 -1.24", "O 2.33 0.91 -0.75", "O 2.35 -1.01 0.83", "Ti 2.36 0.93 1.22", "Ti 2.37 -1.03 -1.14", "O 0.41 2.80 -1.55", "O -1.59 2.80 0.86", "O 0.41 -2.89 1.63", "Ti -1.48 2.80 -1.16", "O -1.58 -2.90 -0.78", "Ti -1.48 -2.88 1.24", "O -1.49 -1.03 -3.11", "O -1.48 0.94 3.19", "Ti 0.41 -0.97 -3.55", "O 2.31 2.80 0.84", "Ti 0.41 0.88 3.64", "O 2.30 -2.90 -0.76", "Ti 2.31 2.80 -1.15", "O -3.46 -0.91 -1.55", "Ti 2.31 -2.89 1.23", "O -3.46 0.81 1.63", "O 2.25 -1.02 -3.09", "O 2.25 0.92 3.17", "O 0.38 0.91 -3.92", "O 0.38 -1.00 4.00", "O -1.49 2.81 -3.11"]}, "warnings_in_any_run_including_those_set_aside": {"cutoff_below_recommended": "The cutoff of 420 eV is below the recommended 500 eV.", "barrier_in_doubt": "The path is highest at an end point, so it has no barrier, to the accuracy of force_tolerance.", "neb_end_point": "The last end point is at least 0.498 eV higher than another geometry on the same side of the energy maximum, so the barrier from this end point is underestimated.", "lost_moment": "An atom or the cell lost its initial magnetic moment."}, "run_times": ["a first look at one charge, with several r²SCAN relaxations side by side, in our DFT code (97 atoms): 222 s on 16 vCPUs (AMD EPYC).", "a stretch of the search, which is many r²SCAN relaxations and elastic bands, in our DFT code, 3 runs (97 to 217 atoms): 2,341 to 6,346 s each on 16 vCPUs (AMD EPYC).", "r²SCAN single point, in our DFT code, 2 runs (97 atoms): 18 to 22 s each on 16 vCPUs (AMD EPYC).", "r²SCAN single point, at the higher cutoff and on the finer mesh, in our DFT code, 2 runs (217 atoms): 227 to 239 s each on 16 vCPUs (AMD EPYC).", "relaxations in r²SCAN and then in HSE06, in our DFT code (97 atoms): 114 s on 16 vCPUs (AMD EPYC).", "elastic bands in r²SCAN and then in HSE06, with their ends' relaxations, in our DFT code (97 atoms): 564 s on 16 vCPUs (AMD EPYC).", "HSE06 single point, in our DFT code (97 atoms): 65 s on 16 vCPUs (AMD EPYC).", "r²SCAN single points that test a closed shell against spin-polarised states, in our DFT code, 3 runs (97 to 217 atoms): 61 to 279 s each on 16 vCPUs (AMD EPYC)."]}